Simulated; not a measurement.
{"formula": "Nb2Ru3Ir3", "space_group": "Pmmm", "property": "orbital make-up of the electronic states", "method": {"name": "r²SCAN, with Löwdin's projections of the states", "program": "our DFT code", "known_error": "In our tests on 61 crystals, our DFT code and VASP agreed within 0.05 eV on a centre and 1 point on a share nine times in ten, but another choice of orbitals often changes a share by 10 to 60% of itself, and typically moves a centre by 0.1 eV, or by 0.3 for an early metal's d and 0.7 for a metal's p."}, "notes": ["Our DFT code projects the states on free atoms' orbitals, made orthogonal by Löwdin's method, and our own script averages over energy, so counts and shares are approximate.", "A shell's centre is the mean energy of the middle 80% of its filled states, over all its element's atoms, and its marks are the means around their 10% and 90% points. Its count includes its share of the bonds, so a formally empty shell has one too.", "Energies are from the Fermi level, and states are counted down to −12 eV, or −17 for Nb 4d. A shell may have gaps between its marks, so its centre is a mean and needn't be a level. Weight in a distant band can pull a mark far out, and the centre too.", "Densities of states are of both spins, and are converged to about 5%, except beside narrow peaks and in dips. Those at the Fermi level are averaged over about 0.1 eV, so beside a steep edge they take in its tail.", "The rest of the states lies in shells that aren't named, such as most elements' outer s, or in no orbital, as between the atoms. Most metals' empty p shells aren't projected on, so their neighbours' counts and shares take in part of that weight.", "These states are calculated without spin–orbit coupling, which would split Ir 5d."], "values": {"filled_shells": {"Nb 4d": {"electrons_per_atom": 4.1, "centre_eV": -3.14, "lower_mark_eV": -5.7, "upper_mark_eV": -0.7}, "Ru 4d": {"electrons_per_atom": 7.2, "centre_eV": -2.65, "lower_mark_eV": -5.3, "upper_mark_eV": -0.6}, "Ir 5d": {"electrons_per_atom": 7.8, "centre_eV": -3.35, "lower_mark_eV": -5.5, "upper_mark_eV": -0.9}}, "states_at_the_fermi_level_per_eV_per_atom": 0.8, "mean_states_per_eV_per_atom_in_ranges_from_the_fermi_level": {"−1.5 to 0 eV": 1.11, "−0.3 to 0 eV": 0.88, "0 to 0.3 eV": 0.65, "0 to 1.5 eV": 0.49}, "shares_at_the_fermi_level_percent": {"Ru 4d": 49, "Ir 5d": 28, "Nb 4d": 12, "the rest": 11}, "states_at_the_fermi_level_per_eV_per_atom_of_its_element": {"Nb 4d": 0.38, "Ru 4d": 1.05, "Ir 5d": 0.6}}, "structure": {"cell": {"a": 3.886, "b": 3.886, "c": 7.761}, "sites": [["Nb", "2q", 0, 0, 0.2479], ["Ru", "1b", 0.5, 0, 0], ["Ru", "1d", 0.5, 0, 0.5], ["Ru", "1e", 0, 0.5, 0], ["Ir", "1g", 0, 0.5, 0.5], ["Ir", "2t", 0.5, 0.5, 0.2502]], "relaxed_in": "r²SCAN", "starting_structure": "a calculated one from the Alexandria database"}, "ground_state": {"method": "r²SCAN", "program": "our DFT code", "energy_above_hull_meV_per_atom": 4, "magnetic_order": "none"}, "notes_on_the_results": {"notes": ["Within 1.5 eV of the Fermi level the density of states, per eV and atom and averaged over about 0.1 eV, is highest (1.24) at −1.10 eV. Within 1.5 eV of the Fermi level it is lowest (0.35) at +0.75 eV."]}, "run_times": {"this_property": ["Our DFT code, r²SCAN single point with density of states (8 atoms, 405 k-points, 2,601-point k-mesh for the density of states): 23 s on 16 vCPUs (AMD EPYC)."]}}